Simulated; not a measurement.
{"reaction": "InH2(NHMe) → InH2 + NHMe", "what": "Loss of NHMe from dihydrido(methylamido)indium as a radical, in the gas", "ligands": {"NHMe": "methylamido"}, "about": "Each species is calculated as one uncharged molecule in vacuum, in its lowest form found, whatever its form in a real solid, liquid or vapour. Molecules are chosen to fill series, and some have never been made.", "series": ["Loss of NHMe from MH2(NHMe) as a radical, in the gas", "Loss of X from InH2X as a radical, in the gas", "Loss of NHMe from In(NHMe)Z2 as a radical, in the gas"], "method": {"program": "The DFT code, in Gaussian basis sets, with all electrons and scalar relativity (X2C).", "structures": "Shapes, conformers and spins were searched with the learned potential OrbMol-v2. The lowest few of each spin were then relaxed in PBE0-D3(BJ), which also gave the harmonic vibrations. That used x2c-TZVPPall on C and H, and the energies' basis on other atoms.", "energies": "Single points on those structures, each with a search for lower electronic states, in x2c-TZVPPall (quadruple zeta from K on) with added diffuse functions, and with no counterpoise correction. Open shells are unrestricted, and so is a singlet where that lowers it. Each species has the spin that is lowest in ωB97M-V, which is the main method. ωB97M(2) is a double hybrid.", "CCSD(T)": "On restricted Hartree–Fock orbitals, in x2c-TZVPPall, plus MP2's change on going to x2c-QZVPPall with added diffuse functions. Hf to Hg instead have cc-pwCVTZ-PP and cc-pwCVQZ-PP, with core potentials. The valence is correlated, with any shells just under it, and the rest is frozen. It isn't extrapolated to a complete basis.", "thermal_terms": "An ideal gas at 1 bar, of rigid rotors with PBE0-D3(BJ)'s unscaled harmonic vibrations. The entropy of modes under about 100 cm⁻¹ is damped by Grimme's formula. Only one conformer counts, so entropies and free energies of floppy molecules are rough. All the methods share these terms, and the spin–orbit shift.", "charges_and_bond_orders": "Intrinsic charges and spin populations come from the DFT code's own form of intrinsic atomic orbitals, and bond orders are Wiberg–Mayer indices in similar orbitals.", "spin_orbit_coupling": "Its shift is that of self-consistent two-component PBE0, in a triple-zeta basis with spin–orbit core potentials on heavy atoms. A light degenerate radical has its first-order lowering instead, and a free F, Cl or Br atom has its hydride's shift plus that lowering (an atom's from the DFT code's built-in PBE atom)."}, "check_against_measurements": "This reaction counts as unchecked, as the check had too few cases like it. On 36 measured main-group bond enthalpies (nearly all to H, halogens or alkyls, and none of them to Ga or In), ωB97M-V is off by a mean of 10 kJ/mol (3.1%), and passes the marks that were set beforehand.", "check_of_the_search": "Of 139 random reactions that were searched again, with 2.5 times the effort and other random starts, 0 of 263 species and 2 of 32 saddles came out over 4 kJ/mol lower. The largest fall in a barrier was 41 kJ/mol (13%). The reaction enthalpies moved by a mean of 0.1 kJ/mol (0.04%). That leaves out 1 whose repeat hadn't ended.", "products_less_reactants": {"enthalpy_at_298_K_kJ_per_mol": {"ωB97M-V": 291.8, "PBE0-D3(BJ)": 278.2, "r²SCAN-D4": 269.0, "ωB97M(2)": 299.2, "CCSD(T)": 296.4}, "agreement": "The 5 values agree on its sign. They span 30 kJ/mol, or 10% of ωB97M-V's.", "its_parts_kJ_per_mol": {"ωB97M-V electronic energy": 307.6, "spin–orbit shift": -0.3, "PBE0-D3(BJ) zero-point energy": -19.6, "heating to 298 K": 4.1}, "PBE0-D3(BJ)_entropy_at_298_K_J_per_mol_K": 161, "ωB97M-V_Gibbs_energy_at_1_bar_kJ_per_mol": {"298 K": 244, "500 K": 211, "700 K": 179}, "D3(BJ)_dispersion's_part_of_PBE0's_value_kJ_per_mol": 5.5}, "the_broken_bond_in_PBE0-D3(BJ)": {"ligand": "NHMe", "distances_Å": {"In–N": 2.012}, "bond_order": 1.03, "relaxed_force_constant_N_per_m": 302, "ligand's_intrinsic_charge_e": -0.34, "ligand's_Bader_charge_e": -0.53, "electronic_energy_to_part_the_unrelaxed_fragments_kJ_per_mol": 301, "their_relaxation_afterwards_kJ_per_mol": {"the rest": -5, "the ligand": -4}}, "ceilings_on_the_rate": {"method": "A rough ceiling, as no path was searched: the equilibrium constant, times the rate at which the two products would rejoin if every collision of hard spheres 5 Å across did so, and at most kT/h. A barrier to rejoining, a change of spin or the need to line up makes the real rate lower, perhaps by powers of ten. It's the forward rate alone, in the high-pressure limit, so a small molecule at a reactor's pressure can be far slower, and a surface far faster. The rates aren't checked against measurements, and an error of 10 kJ/mol changes one 8-fold at 300 °C. The methods share their entropies, whose error can be tenfold too, and isn't in the spread.", "200 °C": {"log10_of_the_rate_per_s": {"ωB97M-V": -13.9, "PBE0-D3(BJ)": -12.4, "r²SCAN-D4": -11.4, "ωB97M(2)": -14.7, "CCSD(T)": -14.4}, "spread_across_methods_in_powers_of_ten": 3.3, "in_ωB97M-V": {"set_by": "the products' parting", "ΔH_kJ_per_mol": 291, "log10_of_the_prefactor_of_exp(−ΔH/RT)_per_s": 18.2}}, "300 °C": {"log10_of_the_rate_per_s": {"ωB97M-V": -8.3, "PBE0-D3(BJ)": -7.1, "r²SCAN-D4": -6.3, "ωB97M(2)": -9.0, "CCSD(T)": -8.7}, "spread_across_methods_in_powers_of_ten": 2.8, "in_ωB97M-V": {"set_by": "the products' parting", "ΔH_kJ_per_mol": 290, "log10_of_the_prefactor_of_exp(−ΔH/RT)_per_s": 18.1}}, "400 °C": {"log10_of_the_rate_per_s": {"ωB97M-V": -4.4, "PBE0-D3(BJ)": -3.4, "r²SCAN-D4": -2.7, "ωB97M(2)": -5.0, "CCSD(T)": -4.8}, "spread_across_methods_in_powers_of_ten": 2.3, "in_ωB97M-V": {"set_by": "the products' parting", "ΔH_kJ_per_mol": 289, "log10_of_the_prefactor_of_exp(−ΔH/RT)_per_s": 18.0}}}, "species": [{"species": "InH2(NHMe)", "name": "dihydrido(methylamido)indium", "formula": "CH6InN", "spin": "singlet", "starts_relaxed": {"by the learned potential": 24, "by DFT, until clearly higher": 1}, "in_PBE0-D3(BJ)": {"bonds_to_the_centre": [{"ligand": "H", "count": 2, "distances_Å": {"In–H": 1.712}, "bond_order": 0.93, "relaxed_force_constant_N_per_m": 196, "ligand's_intrinsic_charge_e": -0.17}, {"ligand": "NHMe", "count": 1, "distances_Å": {"In–N": 2.012}, "bond_order": 1.03, "relaxed_force_constant_N_per_m": 302, "ligand's_intrinsic_charge_e": -0.34}], "angles_degrees": {"H–In–H": [131], "H–In–N": [114, 115]}, "centre's_charge_e": {"intrinsic": 0.69, "Bader": 1.23}, "dipole_moment_D": 0.39, "highest_filled_level_eV": -6.34, "orbital_gap_eV": 5.19, "zero_point_energy_kJ_per_mol": 171.5, "entropy_at_298_K_J_per_mol_K": 318, "strongest_harmonic_infrared_bands_[cm⁻¹,km/mol]": [[457, 137], [531, 197], [1141, 90], [1845, 319], [2990, 119]], "atoms_Å": "In 0.000 0.000 0.000; H -1.437 -0.674 0.643; H 0.389 0.523 -1.585; C 2.823 0.765 1.067; N 1.507 0.227 1.314; H 2.919 1.052 0.017; H 3.620 0.040 1.274; H 3.032 1.661 1.664; H 1.375 -0.055 2.272"}}, {"species": "InH2", "name": "indium dihydride", "formula": "H2In", "spin": "doublet", "⟨S²⟩_in_ωB97M-V": 0.753, "starts_relaxed": {"by the learned potential": 8, "by DFT, until clearly higher": 3}, "in_PBE0-D3(BJ)": {"bonds_to_the_centre": [{"ligand": "H", "count": 2, "distances_Å": {"In–H": 1.758}, "bond_order": 0.94, "relaxed_force_constant_N_per_m": 160, "ligand's_intrinsic_charge_e": -0.17}], "angles_degrees": {"H–In–H": [121]}, "centre's_charge_e": {"intrinsic": 0.35, "Bader": 0.72}, "centre's_intrinsic_spin_population": 0.8, "dipole_moment_D": 0.42, "highest_filled_level_eV": -5.42, "orbital_gap_eV": 2.86, "zero_point_energy_kJ_per_mol": 23.4, "entropy_at_298_K_J_per_mol_K": 234, "strongest_harmonic_infrared_bands_[cm⁻¹,km/mol]": [[605, 144], [1625, 130], [1686, 473]], "atoms_Å": "In 0.000 0.000 0.000; H 0.752 0.451 -1.524; H 0.871 -0.969 1.181"}}, {"species": "NHMe", "name": "methylaminyl radical", "formula": "CH4N", "smiles": "C[NH]", "spin": "doublet", "⟨S²⟩_in_ωB97M-V": 0.754}], "run_times": ["search over shapes, conformers and spins, with the learned potential OrbMol-v2, 3 runs (3 to 9 atoms): 9 to 35 s each on 4 vCPUs (AMD EPYC).", "PBE0-D3(BJ) relaxations and vibrations, in the DFT code, 3 runs (3 to 9 atoms): 23 to 112 s each on 4 vCPUs (AMD EPYC).", "single points in four functionals, with PBE0's charges and bond orders, in the DFT code, 3 runs (3 to 9 atoms): 19 to 66 s each on 4 vCPUs (AMD EPYC).", "PBE0 single points without and with spin–orbit coupling, in the DFT code, 3 runs (3 to 9 atoms): 6 to 9 s each on 4 vCPUs (AMD EPYC).", "CCSD(T) in a triple-zeta basis, and MP2 in a quadruple-zeta one, in the DFT code (9 atoms): 19 s on 8 vCPUs (AMD EPYC).", "CCSD(T) in a triple-zeta basis, and MP2 in a quadruple-zeta one, in the DFT code, 2 runs (3 to 6 atoms): 11 to 17 s each on 4 vCPUs (AMD EPYC).", "PBE0-D3(BJ) single points of the two unrelaxed fragments, in the DFT code (3 atoms): 8 s on 4 vCPUs (AMD EPYC)."]}